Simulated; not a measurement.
{"formula": "K3Fe(PO4)2", "space_group": "P-3m1", "property": "Bader charges", "method": {"name": "r²SCAN+U (U = 2.5 eV on Fe), with Bader's analysis of the density", "program": "our DFT code", "known_error": "In our tests on over 100 crystals, our DFT code's and VASP's mean charges of an element differed by 0.01 e in the median, and by about 0.3 e at most, in perchlorates, where our DFT code's match a calculation with all the electrons."}, "notes": ["A Bader charge is not an oxidation state: in a salt it's usually smaller, and in an alloy it also counts how the atoms share the space.", "Our own script averages the atoms' charges, and gives any maximum of the density on a bond between two like atoms of a non-metal or metalloid to those atoms.", "The remaining notes are on the crystal's structure and ground state.", "In our tests on oxides, the gap in r²SCAN with a U missed measured ones by 0.5 eV on average, and was about as often too wide as too narrow.", "r²SCAN+U can choose the wrong magnetic order, or give one to a crystal that really has none."], "caution": "The crystal's structure or ground state is in some doubt; see the notes after the results.", "values": {"mean_charges_e": {"K": 0.87, "Fe": 2.07, "P": 3.86, "O": -1.55}, "mean_basin_volumes_Å3": {"K": 18.1, "Fe": 7.5, "P": 2.7, "O": 15.2}}, "structure": {"cell": {"a": 5.388, "c": 7.499}, "sites": [["K", "1a", 0, 0, 0], ["K", "2d", "1/3", "2/3", 0.2702], ["Fe", "1b", 0, 0, 0.5], ["P", "2d", "1/3", "2/3", 0.726], ["O", "2d", "1/3", "2/3", 0.9269], ["O", "6i", 0.1768, 0.8232, 0.6556]], "relaxed_in": "r²SCAN+U (U = 2.5 eV on Fe)", "starting_structure": "a calculated one, made by putting other elements into a structure from the Materials Project or the Crystallography Open Database and relaxing it with the learned potential PET-OMat"}, "ground_state": {"method": "r²SCAN+U", "program": "our DFT code", "energy_above_hull_meV_per_atom": 11, "magnetic_order": "antiferromagnetic"}, "notes_on_the_results": {"notes": ["The remaining notes are on the crystal's structure and ground state.", "The crystal lies 11 meV per atom above another structure of this formula, one built by analogy with a form of Na₃FeP₂O₈, in space group C2/c."]}, "run_times": {"this_property": ["Our DFT code, r²SCAN+U single point with Bader charges (28 atoms, 144 k-points, spin-polarised): 36 s on 16 vCPUs (Intel Xeon)."]}}